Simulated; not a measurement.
{"formula": "Tl2Cd3F8", "space_group": "C2/m", "property": "effective masses", "method": {"name": "r²SCAN without spin–orbit coupling or phonons, as the bare bands' conductivity masses, averaged over each edge's carriers at 300 K", "program": "The DFT code and BoltzTraP2 26.3.1", "known_error": "We have no test on bands as narrow as its holes', whose masses depend strongly on the functional, and whose real carriers often hop as small polarons, while in our tests the electrons' masses of 12 semiconductors were 8% off HSE06's."}, "notes": ["A carrier's mass is the harmonic mean over directions.", "The distance to the next band is the least at one k-point, among the states within 0.1 eV of the edge.", "Spin–orbit coupling on its heavy atoms can change the masses markedly.", "Coordinates of k are in the reciprocal axes of the conventional cell.", "The remaining notes are on the crystal's structure and ground state.", "Without spin–orbit coupling, the gap in r²SCAN of a halide of Tl or Pb is typically about 10% too narrow."], "structure": {"cell": {"a": 12.924, "b": 6.943, "c": 5.921, "beta": 110.24}, "sites": [["Tl", "4i", 0.2849, 0, 0.8376], ["Cd", "2a", 0, 0, 0], ["Cd", "4h", 0, 0.257, 0.5], ["F", "4i", 0.0898, 0, 0.4055], ["F", "4i", 0.3975, 0, 0.5438], ["F", "8j", 0.097, 0.2209, 0.8888]], "relaxed_in": "r²SCAN", "starting_structure": "a calculated one from the Alexandria database"}, "values": {"electron_mass_mₑ": 0.59, "electron_masses_by_direction_mₑ": {"at 12° from the normal to the bc plane": 0.42, "at 12° from c": 0.67, "along b": 0.81}, "electron_density_of_states_mass_mₑ": 0.61, "effective_density_of_conduction_states_at_300_K_per_cm3": 1.2e+19, "conduction_bottom_at": "zone-boundary point k = (1, 0, 0)", "distance_to_the_next_conduction_band_eV": 1.63, "hole_mass_mₑ": 3.7, "hole_masses_by_direction_mₑ": {"at 24° from [10−1]": 2.9, "at 18° from [101]": 3.2, "along b": 6.6}, "hole_density_of_states_mass_mₑ": 6.6, "effective_density_of_valence_states_at_300_K_per_cm3": 4.3e+20, "valence_top_at": "near k = (0.43, 0, 0.27)", "distance_to_the_next_valence_band_eV": 0.11}, "ground_state": {"method": "r²SCAN", "program": "dft", "energy_above_hull_meV_per_atom": 51, "magnetic_order": "none"}, "run_times": {"this_property": ["r²SCAN single point with band energies, 5 runs (13 atoms, 48 k-points): from 5 s (bands at 67 k-points) to 16 s (bands at 320 k-points) on 16 vCPUs, summing to 58 s.", "r²SCAN single point with band energies, 2 runs (13 atoms, 48 k-points): 14 s (bands at 1 k-point) and 15 s (bands at 18 k-points) on 4 vCPUs (Intel Xeon).", "BoltzTraP2, band interpolation and Boltzmann transport (13 atoms, 3 bands, 594 irreducible k-points): 28 s on 4 vCPUs (AMD EPYC).", "Together these used 19 vCPU-minutes."]}}